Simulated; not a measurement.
{"formula": "K2Ti2Se5", "space_group": "C2/c", "property": "spin–orbit splittings at the band edges", "method": {"name": "r²SCAN with spin–orbit coupling", "program": "dft", "known_error": "In our tests on 11 semiconductors with no atom heavier than tellurium, r²SCAN's split-off energies were typically 5% under the measured ones (in Carrier and Wei, arXiv:cond-mat/0403409), while its gaps are usually too narrow, and its spin splittings have had only one test against measurement (Sakano et al., arXiv:1205.3005)."}, "notes": ["The bands, and so the gap, were made self-consistent with spin–orbit coupling, with no atom moved.", "The crystal has an inversion, which with time reversal keeps every level twofold, so no band's spins are split.", "Coordinates of k are in the reciprocal axes of the conventional cell.", "The remaining notes are on the crystal's structure and ground state.", "The gap in r²SCAN+rVV10 is typically 20 to 30% too narrow, by our tests."], "structure": {"cell": {"a": 10.84, "b": 7.639, "c": 12.282, "beta": 108.1}, "sites": [["K", "8f", 0.2202, 0.1595, 0.3136], ["Ti", "8f", 0.097, 0.3461, 0.9419], ["Se", "4e", 0, 0.799, 0.25], ["Se", "8f", 0.0178, 0.3704, 0.1116], ["Se", "8f", 0.1903, 0.0476, 0.0363]], "relaxed_in": "r²SCAN+rVV10", "starting_structure": "a calculated one from the Open Quantum Materials Database"}, "values": {"r²SCAN_gap_without_the_coupling_eV": 1.13, "r²SCAN_gap_with_the_coupling_eV": 1.12, "valence_top_at": "near k = (0.08, 0, 0.1)", "conduction_bottom_at": "zone-boundary point k = (1, 0, 0)", "valence_spin_splitting_meV": 0, "valence_spin_splitting_coefficient_α_eV_Å": 0, "conduction_spin_splitting_meV": 0, "conduction_spin_splitting_coefficient_α_eV_Å": 0}, "ground_state": {"method": "r²SCAN+rVV10", "program": "dft", "energy_above_hull_meV_per_atom": 23, "magnetic_order": "none"}, "notes_on_the_results": {"notes": ["Without the coupling, neither edge is a threefold level that lies clear of the other bands, so no split-off energy is given."]}, "run_times": {"this_property": ["r²SCAN single point (18 atoms, 24 k-points): 21 s on 4 vCPUs (Intel Xeon).", "r²SCAN single point (18 atoms, 96 k-points): 9 s on 16 vCPUs (Intel Xeon).", "r²SCAN single point with band energies (18 atoms, 24 k-points, bands at 51 k-points): 17 s on 16 vCPUs (Intel Xeon).", "r²SCAN single point with band energies (18 atoms, 24 k-points, bands at 10 k-points): 27 s on 4 vCPUs (Intel Xeon).", "r²SCAN+SOC single point with band energies (18 atoms, 24 k-points, with a search for the band edges over many further k-points): 26 s on 16 vCPUs (Intel Xeon).", "Together these used 17 vCPU-minutes."]}}